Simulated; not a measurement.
{"formula": "SrCaCu2O4", "space_group": "I4/mmm", "property": "magnetic ground state among collinear orders", "method": {"name": "r²SCAN+U (U = 3 eV on Cu)", "program": "dft", "known_error": "It can choose the wrong order, or give one to a crystal that really has none, and on three antiferromagnets of divalent Cu in our tests, r²SCAN with a U made the strongest coupling 1.3 to 1.9 times the measured one. Its competing phases and elements may have used one too. Put on one zero, their energies agreed within 0.13 meV per atom in nine of ten, but about one magnetic run in fifty ended in another state."}, "notes": ["The moments are spins alone, and a site's is that within a sphere whose radius is about 0.4 of its atom's shortest bond.", "In our tests on ten oxides and oxychlorides of divalent Cu, the gap in r²SCAN with a U missed measured ones by 0.4 eV on average, and was from 1.0 too narrow to 0.4 too wide."], "caution": "Some of these results are doubtful; see the notes after them.", "values": {"magnetic_order": "antiferromagnetic", "kind_of_order_is_decided_in_this_method": true, "net_moment_μB_per_formula_unit": 0.0, "site_moments_μB": {"Cu": [0.54, -0.54]}, "list_of_orders": [{"order": "the ground state's order (spins opposed in all of the Cu–Cu pairs at 3.30 Å and all at 3.89 Å)", "energy_meV_per_magnetic_atom": -134}, {"order": "spins opposed in half of the Cu–Cu pairs at 3.30 Å and all at 3.89 Å", "energy_meV_per_magnetic_atom": -133}, {"order": "spins opposed in none of the Cu–Cu pairs at 3.30 Å and all at 3.89 Å", "energy_meV_per_magnetic_atom": -131}, {"order": "spins opposed in half of the Cu–Cu pairs at 3.30 Å and half at 3.89 Å", "energy_meV_per_magnetic_atom": -64}, {"order": "parallel spins (0.3 μB on Cu)", "energy_meV_per_magnetic_atom": 0}]}, "structure": {"cell": {"a": 5.501, "c": 6.604}, "sites": [["Sr", "2a", 0, 0, 0], ["Ca", "2b", 0, 0, 0.5], ["Cu", "4d", 0, 0.5, 0.25], ["O", "8f", 0.25, 0.25, 0.25]], "relaxed_in": "r²SCAN+U (U = 3 eV on Cu)", "starting_structure": "a calculated one from the Alexandria database"}, "ground_state": {"method": "r²SCAN+U", "program": "dft", "energy_above_hull_meV_per_atom": 29}, "notes_on_the_results": {"notes": ["By their coarse meshes of k-points, the list's energies can be several meV off.", "Spins are opposed in all of the Cu–Cu pairs at 3.30 Å and in all at 3.89 Å. The spins form alternating (101) layers, 2.1 Å apart. The pairs that O bridges at over 140° are Cu–O–Cu at 3.89 Å (180°), all opposed.", "This is the lowest state found from ten collinear starts. The list's distances and energies, per Cu, are from rougher runs with fewer k-points, on the structure relaxed from parallel spins. With the full k-points, and relaxed only where that promised a gain, this state lies 138 meV per Cu below parallel spins. Relaxing this order promised next to no gain, so its structure is the one to which the parallel start relaxed. In rougher runs, whose k-points may differ, another magnetic order has nearly the lowest one's energy, and a gap in r²SCAN+U that is about 0.4 eV narrower. The list leaves out further states, from −35 up. In the list, the state at 0 is a metal.", "The electrons with a U may settle in several states, and this is the lowest that a search found in this cell."]}}